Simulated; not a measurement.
{"formula": "TiSn9O20", "space_group": "C2/m", "property": "point defect", "of": {"defect": "Nb on Ti's site"}, "method": {"name": "HSE06 supercell at one k-point, with the atoms held where r²SCAN left them after a search in PBEsol, and corrected for its size", "program": "VASP 6.6.1, with our DFT code for the band gap and the permittivities, and pydefect 0.10.1 for the correction", "known_error": "Twenty donors' levels were 0.13 eV from measured ones on average, but the eight deeper than 0.1 eV were 0.3 off and the worst 1.2."}, "notes": ["Charges from +1 to −1 were calculated, in a supercell of 90 atoms whose images lie 10.0 Å apart. There, at one mean-value k-point, away from Γ, VASP relaxed ten defect structures with PBEsol, and then, with r²SCAN, the best at each charge that the defect held. A relaxation stops, often at its first step in the second functional, once it is predicted to gain under 4 meV more in the first or 8 meV in the second, and that gain is counted. One that runs out of steps may have up to 50 meV left. The size correction (after Kumagai and Oba) uses a static permittivity of 12.7 to 17.0 by axis.", "But for a few atoms, the crystal's cell is nearly 5 copies of a smaller one. The smaller cell's bands and phonon branches are folded into this one's zone, so a gap may be direct, or a state or mode lie at Γ, only by that folding.", "Only the nearest neighbours are listed, so longer bonds may be left out.", "In such a compound of Ti, HSE06's gap may be too wide as well as too narrow, and the levels' depths err with it.", "The remaining notes are on the crystal's structure and ground state.", "The gap in r²SCAN is typically 20 to 30% too narrow, by our tests."], "caution": "Some of these results are doubtful; see the notes after them.", "structure": {"cell": {"a": 14.379, "b": 6.705, "c": 7.425, "beta": 92.48}, "sites": [["Ti", "2a", 0, 0, 0], ["Sn", "2c", 0, 0, 0.5], ["Sn", "4i", 0.1976, 0, 0.1988], ["Sn", "4i", 0.1994, 0, 0.7015], ["Sn", "4i", 0.3992, 0, 0.4013], ["Sn", "4i", 0.4012, 0, 0.9022], ["O", "4g", 0, 0.2987, 0], ["O", "4i", 0.0565, 0, 0.2469], ["O", "4i", 0.1329, 0, 0.9428], ["O", "4i", 0.2599, 0, 0.4554], ["O", "4i", 0.338, 0, 0.1451], ["O", "4i", 0.4618, 0, 0.6567], ["O", "8j", 0.1009, 0.1946, 0.5952], ["O", "8j", 0.1999, 0.3056, 0.1976]], "relaxed_in": "r²SCAN", "starting_structure": "a calculated one from the Materials Project"}, "values": {"host_band_gap_eV": 3.27, "stable_charges": [1, 0], "further_charges_may_be_stable": true, "transition_levels": [{"charges": "+1/0", "above_valence_band_eV": null, "below_conduction_band_eV": null}]}, "ground_state": {"method": "r²SCAN", "program": "our DFT code", "energy_above_hull_meV_per_atom": 11, "magnetic_order": "none"}, "notes_on_the_results": {"notes": ["VASP then ran HSE06 on two of the defect's structures and on the perfect cell, with the atoms held. Those are the states that were stable in r²SCAN or might become so, with any other spin that lay lowest in PBEsol but that neither of the two could hold, and the hybrid hasn't tested any other charge. The valence-band top is the perfect cell's highest level, moved by r²SCAN's step from its k-point to the true top, and the gap of 3.3 eV is HSE06's by our DFT code. These values leave out spin–orbit coupling, which hardly changes the ground state's gap.", "As the Fermi level rises through the gap, the defect's charge goes from +1 to 0. (+1/0) isn't settled: at a charge of 0, the study in r²SCAN, with self-interaction taken out, traps its electron, and the hybrid binds it less than that study does, and by under 0.6 eV if at all, on a structure from that study. It isn't known whether the defect can turn negative.", "Counting from the valence-band top, the study from r²SCAN's energies, in the same gap, has (+1/0) at 2.64 eV. That study's energy at a charge of 0 isn't plain r²SCAN's, whose self-interaction tends to spread a carrier. The trapped electron's energy is taken from its orbital, as calculated in the same structure without that carrier.", "At a charge of +1, it has 6 O at 2.00 to 2.03 Å, where Ti had 6 O at 1.97 to 2.00 Å.", "With self-interaction taken out, the study in r²SCAN traps an electron 0.63 eV from the conduction-band bottom, at a charge of 0. Methods can differ by half an eV or more on such a carrier, even on one structure.", "Where Nb has a partly filled d or f shell, its levels are less sure, since its structures and spins come from semilocal functionals, and a hybrid too can misplace such a shell. At a charge of −1 the extra electrons spread widely from each of the search's usual starting structures that settled in PBEsol, whose conduction band lies too low. So four distorted starting structures were relaxed again at a k-point where that band lies 0.11 eV higher. None gave a settled structure with those electrons localised in the gap. A DX centre isn't ruled out.", "These further numbers aren't settled. A state at a charge of 0 isn't counted, since a carrier is bound less than in r²SCAN with its self-interaction taken out. If it is counted, then by HSE06's own states, at +1 and 0, (+1/0) lies 0.26 eV below the conduction-band bottom.", "No starting structure put a second electron into the first one's distortion, so a state with two may lie lower than any here, which would deepen its level or add one."]}, "run_times": {"this_property": ["Our DFT code, r²SCAN single point (30 atoms, 36 k-points): 18 s on 4 vCPUs (Intel Xeon).", "Our DFT code, HSE06 single point (30 atoms, 36 k-points): 89 s on 16 vCPUs (AMD EPYC).", "Our DFT code, r²SCAN single point with band energies (30 atoms, 50 k-points, bands at 4 k-points): 29 s on 4 vCPUs (Intel Xeon Platinum 8488C).", "Our DFT code, r²SCAN DFPT Γ-point phonons, permittivity and Born charges with their ground state (30 atoms, 48 k-points, further k-points of its own for the field's response): 3.4 min on 16 vCPUs (AMD EPYC).", "pydefect, finite-size charge corrections, 16 runs: 2 to 4 s each on 4 vCPUs, summing to 40 s.", "Its runs, timed or not, include those on the perfect crystal, and the semilocal search for the defect's structures."]}}